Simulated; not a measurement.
{"fragment": "CO2", "formula": "CO2", "face": "CoSi₂(111)", "about": "Part of a network of reactions for the thermal atomic layer deposition of CoSi2 on itself. The slab was cut from the crystal at rev-vdW-DF2's lattice (a = 5.349 Å), and is 10.7 Å thick, with its lowest 50% of atoms held and Si outermost. In rev-vdW-DF2 it had the lowest surface energy of 18 endings of 9 low-index faces that aren't polar, each in its smallest cell, at chemical potentials midway between those of the film's equilibria with its two neighbouring solids. In rev-vdW-DF2's tests of this slab with Cl, CO and an adatom, a finer k-mesh than the energies' moved an energy of adsorption by up to 0.02 eV (1.6%), a wider cell (where the site was the same) by 0.01 eV (1.2%), and more held layers by 0.09 eV (7.5%), where the percentages are of those energies' mean size.", "method": "Plane-wave PAW DFT. rev-vdW-DF2 made the structures and vibrations, from starts that learned potentials proposed, and r²SCAN+rVV10, optB88-vdW and RPBE are single points on those structures. optB88-vdW is close kin to rev-vdW-DF2, so their agreement shows little, and RPBE has no dispersion, so it binds large fragments too weakly. A star marks what is adsorbed. Each fragment is alone in its cell on a clean face, where a film that grows is crowded and rough. Energies are electronic, with no zero-point energy unless they say so. The slab is Co36Si72, with its lowest 54 atoms held, in a cell of 1.12 nm² by 27.5 Å, with a dipole correction. Its k-mesh is 2×2 shifted for structures and 3×3 shifted for energies, which are extrapolated from a Gaussian smearing of 0.2 eV. Each energy had a search for lower electronic states. rev-vdW-DF2's also tested for a magnet, and the other methods have spin only where it found one. Free molecules and solids were relaxed in rev-vdW-DF2 too, in cells and meshes of their own, and each method has one cutoff for them and the slab. Atoms count as bonded within 1.22 times the sum of their covalent radii plus 0.1 Å, and hollows of different stacking aren't told apart. Wavenumbers are with the slab held still, so by the reduced mass the stretch of a bond to one of its atoms is too low, by up to about half where that atom is much the lighter.", "search": "The learned potential PET-MAD relaxed 112 starts, which were made by docking it at random sites. It then tried 64 changes to the lowest. Another learned potential relaxed 144 more starts. DFT relaxed 3 of the proposed structures.", "known_errors": ["Against 9 binding energies of H, O and small molecules on Ru, Rh and Ir, derived from measurements, the mean absolute error was 0.33 eV (29% of the mean size) in rev-vdW-DF2, 0.49 (43%) in r²SCAN+rVV10, 0.33 (29%) in optB88-vdW and 0.29 (25%) in RPBE. In rev-vdW-DF2, all of them were too strong. RPBE's error is mostly that of NH₃ and two alkanes, which it binds too weakly or not at all. In rev-vdW-DF2, 7 differences between them of over 0.2 eV (0.61 on average) were 25% off, and 100% had the right sign. So rev-vdW-DF2 missed our pass mark (0.2 eV and 25%, with differences under 50% off and 85% right in sign). Trends between faces are barely tested. No measured case had a halogen, a precursor or a large ligand, or was on Mo or a compound.", "A random 75 early fragments were searched again, about three times as hard and from another seed. In rev-vdW-DF2 that found a state over 0.1 eV lower (3% of a mean formation energy) in 6 of them, by at most 0.8 eV. The larger ones among them had had about 50 to 65 starts on PET-MAD, where later ones have 112."], "adsorption_energy_eV": {"reaction": "CO2(g) → CO2*", "rev-vdW-DF2": -0.68, "r²SCAN+rVV10": -0.91, "optB88-vdW": -0.63, "RPBE": 0.07, "range": "0.98 eV, 171% of their mean size (0.28 eV without RPBE)", "signs": "differ, but only by RPBE's"}, "formation_energy_eV": {"reaction": "2 H2O(g) + CH4(g) → CO2* + 4 H2(g)", "rev-vdW-DF2": 1.31, "r²SCAN+rVV10": 1.42, "optB88-vdW": 1.25, "RPBE": 2.09, "range": "0.84 eV, 55% of their mean size (0.17 eV without RPBE)", "signs": "agree"}, "desorption": {"about": "Whole, by detailed balance with an ideal gas, assuming that every collision sticks with no barrier, on 15 sites a nm². It may react sooner. The adsorbate's atoms vibrate harmonically on a rigid slab, with imaginary modes and those under 50 cm⁻¹ raised to that, which understates the entropy of what is loosely bound.", "°C": [200, 300, 400], "rev-vdW-DF2_zero_point_change_on_adsorbing_eV": 0.01, "free_energy_of_adsorption_at_10_Pa_eV": {"rev-vdW-DF2": [0.54, 0.8, 1.05], "r²SCAN+rVV10": [0.31, 0.56, 0.81], "optB88-vdW": [0.59, 0.84, 1.1]}, "log10_rate_constant_per_s": {"rev-vdW-DF2": [9.8, 11.0, 11.9], "r²SCAN+rVV10": [7.4, 9.0, 10.1], "optB88-vdW": [10.4, 11.5, 12.2], "range": [3.0, 2.5, 2.1]}, "unbound_at_this_structure_or_too_weakly_bound_for_a_rate_in": ["RPBE"]}, "in_rev-vdW-DF2": {"bonded": "O to 1 Si (×2); C to 1 Co and 2 Si", "bonds_to_the_slab_Å": {"O1–Si(s)": [1.83], "C2–Co(s)": [1.87], "C2–Si(s)": [2.29, 2.29], "O3–Si(s)": [1.83]}, "own_bonds_Å": {"O1–C2": 1.31, "C2–O3": 1.31}, "bader_charge_e": -1.42, "bader_charges_e": {"O1": -1.26, "C2": 1.1, "O3": -1.26}, "work_function_eV": {"clean": 5.15, "with_it": 5.34}, "d_band_centre_of_the_bonded_atoms_when_clean_eV": -1.26, "largest_move_of_a_slab_atom_Å": 0.12, "wavenumbers_cm-1": "161 174 265 400 401 559 737 1156 1292", "poses_and_their_eV_above_it_on_the_structures_mesh": [["O to 1 Si (×2); C to 1 Co and 2 Si", 0.0], ["C to 1 Co and 1 Si; O to 1 Si", 0.38], ["no bond to the slab", 0.51]], "structure_Å": "O1 0.00 0.00 1.70; C2 0.27 -1.15 1.13; O3 1.13 -1.96 1.70; Si(s) -0.25 0.82 0.09; Co(s) -0.22 -1.44 -0.65; Si(s) 1.72 -2.59 0.08"}, "run_times": ["a search for a fragment's poses with the learned potential PET-MAD (111 atoms): 875 s on 16 vCPUs (AMD EPYC).", "relaxations with a learned potential, and not DFT (111 atoms): 17 s on one shared H100.", "rev-vdW-DF2 relaxation of a slab, 4 runs (108 to 111 atoms): 32 to 178 s each on 16 vCPUs (AMD EPYC).", "rev-vdW-DF2 single point on a slab, with a search for lower electronic states, 3 runs (108 to 111 atoms): 19 to 402 s each on 16 vCPUs (AMD EPYC).", "r²SCAN+rVV10 single point on a slab, with a search for lower electronic states, 2 runs (108 to 111 atoms): 115 to 257 s each on 16 vCPUs (AMD EPYC).", "optB88-vdW single point on a slab, with a search for lower electronic states, 2 runs (108 to 111 atoms): 45 to 73 s each on 16 vCPUs (AMD EPYC).", "RPBE single point on a slab, with a search for lower electronic states, 2 runs (108 to 111 atoms): 34 to 60 s each on 16 vCPUs (AMD EPYC).", "rev-vdW-DF2 force constants of an adsorbate by finite differences in the DFT code (111 atoms): 368 s on 16 vCPUs (AMD EPYC)."]}